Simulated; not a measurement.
{"formula": "Cs3CoCl5", "space_group": "I4/mcm", "property": "electric field gradients and quadrupole couplings", "method": {"name": "r²SCAN+U+rVV10 (U = 2.3 eV on Co)", "program": "dft", "known_error": "In our tests on 74 crystals, none a known magnet or with a U, 83 quadrupole couplings lay typically 10% from the measured ones, but small ones can be far off, and in four salts with nearly degenerate d orbitals Fe's Mössbauer splittings were mostly 1.6 to 3 times too large."}, "notes": ["The gradients are for atoms at rest. Vzz is the tensor's principal value of largest size. A coupling is the size of eQVzz/h, for the isotope's tabulated quadrupole moment Q (Stone, IAEA, INDC(NDS)-0833, 2021). A site's number counts its element's sites in the structure's order.", "The gradients are those of the magnetic state, whose order, uneven filling of the orbitals or slight distortion can give a site a gradient or an asymmetry that the structure's symmetry forbids. Where it makes a site's atoms differ, the largest is given. An NQR line leaves out the hyperfine field of that order, which would split it.", "The remaining notes are on the crystal's structure and ground state.", "In our tests on five chlorides and bromides, the gap in r²SCAN with a U was up to 1.5 eV too narrow.", "r²SCAN+U+rVV10 can choose the wrong magnetic order, or give one to a crystal that really has none."], "caution": "The crystal's structure or ground state is in some doubt; see the notes after the results.", "values": {"sites": {"Cs1": {"Vzz_1e21_V_per_m2": -3.21, "asymmetry": 0.0, "isotope": "133Cs", "quadrupole_coupling_size_MHz": 0.266, "highest_NQR_line_MHz": 0.057}, "Cs2": {"Vzz_1e21_V_per_m2": -7.09, "asymmetry": 0.05, "isotope": "133Cs", "quadrupole_coupling_size_MHz": 0.588, "highest_NQR_line_MHz": 0.126}, "Co": {"Vzz_1e21_V_per_m2": -0.5, "asymmetry": 0.0, "isotope": "59Co", "quadrupole_coupling_size_MHz": 5.03, "highest_NQR_line_MHz": 1.08}, "Cl1": {"Vzz_1e21_V_per_m2": 0.63, "asymmetry": 0.0, "Vzz_axis": "along c (towards a neighbouring Cs)", "isotope": "35Cl", "quadrupole_coupling_size_MHz": 1.25, "highest_NQR_line_MHz": 0.625}, "Cl2": {"Vzz_1e21_V_per_m2": 8.34, "asymmetry": 0.07, "Vzz_axis": "towards a neighbouring Co", "isotope": "35Cl", "quadrupole_coupling_size_MHz": 16.5, "highest_NQR_line_MHz": 8.24}}}, "structure": {"cell": {"a": 9.081, "c": 14.465}, "sites": [["Cs", "4a", 0, 0, 0.25], ["Cs", "8h", 0.1609, 0.6609, 0], ["Co", "4b", 0, 0.5, 0.25], ["Cl", "4c", 0, 0, 0], ["Cl", "16l", 0.1429, 0.6429, 0.3423]], "relaxed_in": "r²SCAN+U+rVV10 (U = 2.3 eV on Co)", "starting_structure": "a measured one from the Crystallography Open Database"}, "ground_state": {"method": "r²SCAN+U+rVV10", "program": "dft", "energy_above_hull_meV_per_atom": 0, "magnetic_order": "ferromagnetic", "kind_of_order_is_decided_in_this_method": false}, "notes_on_the_results": {"notes": ["By Löwdin's projections, Cl1's p orbital along the axis of Vzz holds 1.84 electrons, and the two across it 1.83 each on average; Cl2's p orbital along the axis of Vzz holds 1.77 electrons, and the two across it 1.87 each on average. These counts move charge from anions to cations, so they compare only between sites with like neighbours, and to about 0.03 electron. In our tests an imbalance of under 0.2 electron followed the gradient poorly.", "The remaining notes are on the crystal's structure and ground state.", "The magnetic order is undecided, since the lowest states are too close to rank with confidence.", "The gap depends on the order: in r²SCAN+U+rVV10 and on the same k-points, another state, with opposed spins and no net moment, has a gap that is 0.09 eV wider.", "The electrons with a U may settle in several states, and this is the lowest that a search found in this cell."]}, "run_times": {"this_property": ["r²SCAN+U+rVV10 single point with electric field gradients (18 atoms, 75 k-points, spin-polarised): 28 s on 16 vCPUs (AMD EPYC).", "r²SCAN+U+rVV10 single point (18 atoms, 75 k-points, spin-polarised): 39 s on 16 vCPUs (AMD EPYC).", "Together these used 18 vCPU-minutes."]}}